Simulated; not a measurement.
{"series": "Guests making the same hops into vacancies of amorphous TaC, in which only the guest changes", "guest": "V", "host": "amorphous TaC", "what": "One V atom on a site of Ta, hopping into a vacancy of that site's element beside it. A real glass needn't diffuse by vacancies, which can close up, above all when it's warm.", "method": "Plane-wave PAW DFT in our DFT code, in neutral cells at the host's own lattice, with a Gaussian smearing of 0.1 eV and no vibrational terms. r²SCAN relaxed the atoms to about 0.025 eV/Å, and ran climbing-image elastic bands to 0.06, at the one k-point (¼, ¼, ¼) and without the program's default test that a top has only one unstable direction. Its energies are single points with a search for lower electronic states, on a shifted 2×2×2 mesh, with a smooth cutoff centred on 510 eV, and are extrapolated to no smearing. PBEsol and RPBE have the same structures, scaled to the host's volume in that functional, with no relaxation or search of their own, so a very low barrier can come out negative. They start from r²SCAN's state, or for a foreign guest from V to Ni afresh, with a moment on it.", "search": "The learned potential PET-MAD-S 1.6 tried 24 random vacancies, each with up to three of its nearest like atoms. 20 stayed open at both ends of a hop with a barrier, and each took its easiest such hop. r²SCAN ran 12 of them for the host's own atom, and these are among those that it confirmed. So they aren't a fair sample of all its sites, and probably favour that atom over a guest. A guest starts from that atom's band. The potential also relaxed three bowed paths for it, and r²SCAN ran the lowest that went another way, if that was about as low. Other neighbours' hops, and the vacancy's way back round the guest, weren't tried.", "definitions": "The substitution energy is that of exchanging a host atom for the guest, with both elements as reservoirs. It and the binding count from any lower state to which the host relaxed once its atom was put back (host_settled_by_eV). A vacancy's formation energy is against its own element too. The binding is positive where the guest makes the vacancy cheaper to form. The barrier is the path's top over its start. The activation over the host's own atom is the guest's barrier, less that atom's on the same hop and less the binding. An element's reference is its crystal, relaxed in each functional: body-centred cubic V; body-centred cubic Ta. A rate is (kT/h) exp(−barrier/kT), with that prefactor assumed, for a guest that is already at the start. It ignores the hop back, and so is no rate of diffusion. Neighbours lie within 0.45 Å of the sum of the two covalent radii. Charges and volumes are Bader's, and are null where the program warned of unstable basins at or beside the guest, and for Be, whose charges proved erratic. Moments are Hirshfeld's, and in a host that is otherwise no magnet a small one on the cell alone may be an artefact. atoms_near lists those within 3.6 Å of the guest, by their x, y and z from it in Å. band is at the one k-point, and gives each image's distance of the guest from its start in Å, and its energy in eV. Of the other bands, an unfinished one was usually stopped as too high, so its top is no saddle, and one to no well ends under 0.05 eV below its top. band's_warnings are the program's own codes. estimated_change_at_a_relaxed_volume_eV comes from the pressures and the bulk modulus, and isn't included in any value.", "lab_check": "This sort of host hasn't been checked. In metallic glasses, changes between guests in the main method's mean activation over the host's own atom missed those in measured activation energies of diffusion by 105% of their size.", "known_errors": "Sites differ, and one guest's barriers in one host scatter by a median 60% of their mean. A missed path leaves a barrier too high. Twice as many bowed paths from another seed moved 48 barriers by a mean of 0.000 eV (0.0% of their mean size). Going from the one k-point to the mesh moved 1309 barriers of voids and vacancies by a mean of 0.05 eV (5% of their mean size), and a 3×3×3 mesh then moved 16 voids' barriers by a mean of 0.02 eV (1% of their mean size). VASP's r²SCAN, on the same structures, differed from 23 barriers by a mean of 0.005 eV (0.5% of their mean size). The test of a top's order left 13 voids' barriers unchanged, 12 of them in metallic glasses. Three more, in trial cells of nitrides, gave no comparison, as the repeat found a lower start. No larger cell was tried.", "the_host": {"cells": "3 periodic cells with no surface, chosen from four or five for a low energy and no strong Bragg peak, though so small a cell can be partly ordered or demixed. Learned potentials quenched them from the melt (NEP89, under 1 GPa, at about 800 K/ps; PET-MAD-S 1.6 at about 400 K/ps). The learned PET-MAD-S 1.6 annealed each briefly and kept whichever of 440 or more local disturbances, swaps of unlike atoms among them, lowered it, and r²SCAN relaxed it to about zero stress. Such a glass can still settle further, and a deposited film can be more porous, less pure or crystalline.", "atoms_in_a_cell": {"C": 56, "Ta": 56}, "in_r²SCAN_without_spin": {"density_g_cm3": 13.17, "one_cell's_rough_bulk_modulus_GPa": 240, "states_at_the_Fermi_level_per_eV_and_atom": 0.29, "mean_Bader_charges_e": {"C": -1.66, "Ta": 1.66}}}, "over_the_hops": {"on_Ta_sites": {"substitution_energy_eV": {"count": 4, "mean": {"r²SCAN": 0.43, "PBEsol": 0.49, "RPBE": 0.4}, "r²SCAN's_range": [0.08, 0.58], "r²SCAN's_standard_error": 0.12, "methods'_agreement_beyond_0.05_eV": {"on_each_member's_sign": {"agree": 4, "disagree": 0}, "on_each_pair's_order": {"agree": 4, "disagree": 0, "too_close_to_tell": 2}}}, "binding_to_the_vacancy_eV": {"count": 4, "mean": {"r²SCAN": -0.15, "PBEsol": -0.16, "RPBE": -0.14}, "r²SCAN's_range": [-0.39, 0.03], "r²SCAN's_standard_error": 0.09, "methods'_agreement_beyond_0.05_eV": {"on_each_member's_sign": {"agree": 3, "disagree": 0, "too_close_to_tell": 1}, "on_each_pair's_order": {"agree": 6, "disagree": 0}}}, "barrier_eV": {"count": 4, "mean": {"r²SCAN": 0.94, "PBEsol": 1.23, "RPBE": 1.04}, "r²SCAN's_range": [0.59, 1.31], "r²SCAN's_standard_error": 0.17, "methods'_agreement_beyond_0.05_eV": {"on_each_member's_sign": {"agree": 4, "disagree": 0}, "on_each_pair's_order": {"agree": 6, "disagree": 0}}}, "activation_over_the_host's_own_atom_eV": {"count": 4, "mean": {"r²SCAN": -0.33, "PBEsol": -0.1, "RPBE": -0.2}, "r²SCAN's_range": [-0.87, 0.04], "r²SCAN's_standard_error": 0.2, "methods'_agreement_beyond_0.05_eV": {"on_each_member's_sign": {"agree": 2, "disagree": 1, "too_close_to_tell": 1}, "on_each_pair's_order": {"agree": 5, "disagree": 1}}}}}, "hops": [{"hop": 1, "cell": 1, "between_sites_of": "Ta", "doubts": ["Some of these results are doubtful; see the notes after them."], "barrier_eV": {"r²SCAN": 0.59, "PBEsol": 0.79, "RPBE": 0.73}, "end_over_start_eV": {"r²SCAN": -0.31, "PBEsol": -0.2, "RPBE": -0.17}, "substitution_energy_eV": {"r²SCAN": 0.46, "PBEsol": 0.54, "RPBE": 0.41}, "binding_to_the_vacancy_eV": {"r²SCAN": 0.03, "PBEsol": 0.06, "RPBE": 0.07}, "activation_over_the_host's_own_atom_eV": {"r²SCAN": -0.39, "PBEsol": -0.32, "RPBE": -0.33}, "barrier_of_the_host's_own_atom_eV": {"r²SCAN": 0.95, "PBEsol": 1.05, "RPBE": 0.99}, "log10_of_the_hop's_rate_per_s": {"100 °C": {"r²SCAN": 4.9, "PBEsol": 2.2, "RPBE": 3.0, "spread": 2.7}, "400 °C": {"r²SCAN": 8.7, "PBEsol": 7.2, "RPBE": 7.7, "spread": 1.5}}, "in_r²SCAN": {"with_no_vacancy": {"distance_from_the_site_Å": 0.2, "neighbours": {"C": {"count": 4, "shortest_Å": 1.98, "mean_Å": 2.19}, "Ta": {"count": 10, "shortest_Å": 2.82, "mean_Å": 3.1}}, "charge_e": 1.2, "volume_Å³": 10.8, "moment_μB": 0.4, "cell's_moment_μB": 0.4, "moment's_size_in_each_method_μB": {"r²SCAN": 0.4, "PBEsol": 0.0, "RPBE": 0.0}}, "at_the_start": {"neighbours": {"C": {"count": 4, "shortest_Å": 1.87, "mean_Å": 2.06}, "Ta": {"count": 9, "shortest_Å": 2.9, "mean_Å": 3.19}}, "charge_e": 1.44, "volume_Å³": 9.9, "moment_μB": 0.0, "atoms_near": "C -1.45 0.04 1.18; C -0.91 -1.52 -0.77; C 1.29 -0.95 1.35; C 0.60 1.84 -1.29; Ta 0.70 -2.80 0.36; Ta -0.40 -1.12 2.65; Ta 0.10 3.04 0.38; Ta 1.82 0.96 2.36; Ta 2.98 -0.98 0.04; Ta -1.38 1.76 2.37; C 2.70 0.02 -1.85; Ta 2.79 1.74 -0.38; Ta -0.31 -2.19 -2.66; Ta 1.18 0.98 -3.17"}, "at_the_top": {"neighbours": {"C": {"count": 3, "shortest_Å": 1.91, "mean_Å": 2.03}, "Ta": {"count": 10, "shortest_Å": 3.15, "mean_Å": 3.39}}, "charge_e": 1.42, "volume_Å³": 11.5, "moment_μB": 1.1, "cell's_moment_μB": 1.0, "moment's_size_in_each_method_μB": {"r²SCAN": 1.1, "PBEsol": 0.0, "RPBE": 0.7}}, "moving_most_across_the_top": "the guest", "at_the_end": {"neighbours": {"C": {"count": 5, "shortest_Å": 1.96, "mean_Å": 2.06}, "Ta": {"count": 8, "shortest_Å": 2.82, "mean_Å": 3.26}}, "charge_e": 1.55, "volume_Å³": 9.3, "moment_μB": 0.4, "cell's_moment_μB": 0.5, "moment's_size_in_each_method_μB": {"r²SCAN": 0.4, "PBEsol": 0.0, "RPBE": 0.0}}, "jump_Å": 2.63, "neighbours_left_behind": 10, "other_atoms_that_moved_over_1_Å": ["C 1.4"], "band": [[0.0, 0.0], [0.1, 0.15], [0.4, 0.28], [0.9, 0.64], [1.6, 0.44], [2.1, 0.44], [2.6, -0.31]], "moved_with_spin": true, "rise_in_the_cell's_pressure_from_start_to_top_GPa": -0.01, "estimated_change_at_a_relaxed_volume_eV": {"barrier": 0.0}}, "notes_on_the_results": {"doubts": ["At the start, a host atom lies over 1 Å from its place in the hop of the host's own atom."]}}, {"hop": 2, "cell": 2, "between_sites_of": "Ta", "barrier_eV": {"r²SCAN": 1.12, "PBEsol": 1.24, "RPBE": 1.14}, "substitution_energy_eV": {"r²SCAN": 0.08, "PBEsol": 0.14, "RPBE": 0.09}, "binding_to_the_vacancy_eV": {"r²SCAN": -0.39, "PBEsol": -0.41, "RPBE": -0.38}, "activation_over_the_host's_own_atom_eV": {"r²SCAN": 0.04, "PBEsol": 0.17, "RPBE": 0.1}, "barrier_of_the_host's_own_atom_eV": {"r²SCAN": 1.48, "PBEsol": 1.48, "RPBE": 1.42}, "vacancy's_formation_energy_with_no_guest_eV": {"r²SCAN": 2.58, "PBEsol": 2.63, "RPBE": 2.32}, "log10_of_the_hop's_rate_per_s": {"100 °C": {"r²SCAN": -2.2, "PBEsol": -3.9, "RPBE": -2.5, "spread": 1.7}, "400 °C": {"r²SCAN": 4.8, "PBEsol": 3.8, "RPBE": 4.6, "spread": 1.0}}, "in_r²SCAN": {"with_no_vacancy": {"distance_from_the_site_Å": 0.1, "neighbours": {"C": {"count": 5, "shortest_Å": 2.11, "mean_Å": 2.2}, "Ta": {"count": 10, "shortest_Å": 2.68, "mean_Å": 3.09}}, "charge_e": 1.29, "volume_Å³": 9.5, "moment_μB": 0.3, "cell's_moment_μB": 0.2, "moment's_size_in_each_method_μB": {"r²SCAN": 0.3, "PBEsol": 0.0, "RPBE": 0.0}}, "at_the_start": {"neighbours": {"C": {"count": 5, "shortest_Å": 2.05, "mean_Å": 2.2}, "Ta": {"count": 9, "shortest_Å": 2.83, "mean_Å": 3.12}}, "charge_e": 1.39, "volume_Å³": 9.7, "moment_μB": 0.0, "atoms_near": "C 0.13 -0.65 1.94; C -1.16 1.76 0.04; C 1.71 1.05 0.80; C 0.75 0.50 -2.15; C -0.96 -2.06 -0.55; Ta 2.34 -0.91 1.29; Ta 0.28 2.42 1.50; Ta -1.26 -2.19 1.50; Ta 2.02 1.97 -1.13; Ta -0.44 -1.60 -2.55; Ta 1.07 -2.98 -0.32; C 0.34 1.84 -2.60; Ta -2.73 1.36 -1.31; Ta -3.05 -1.35 -0.75; C -2.97 -1.04 1.36; Ta 2.60 -0.72 -2.15; C -2.19 -0.29 -2.68"}, "at_the_top": {"neighbours": {"C": {"count": 4, "shortest_Å": 1.99, "mean_Å": 2.15}, "Ta": {"count": 9, "shortest_Å": 2.63, "mean_Å": 3.19}}, "charge_e": 1.39, "volume_Å³": 10.2, "moment_μB": 1.0, "cell's_moment_μB": 1.1, "moment's_size_in_each_method_μB": {"r²SCAN": 1.0, "PBEsol": 0.2, "RPBE": 0.6}}, "moving_most_across_the_top": "the guest", "jump_Å": 2.47, "neighbours_left_behind": 8, "other_atoms_that_moved_over_1_Å": [], "band": [[0.0, 0.0], [0.3, 0.36], [0.9, 1.1], [1.4, 0.95], [1.8, 0.29], [2.2, -0.3], [2.3, -0.46], [2.4, -0.32], [2.5, -0.31]], "band's_warnings": ["neb_end_point"], "moved_with_spin": true, "rise_in_the_cell's_pressure_from_start_to_top_GPa": 0.5, "estimated_change_at_a_relaxed_volume_eV": {"barrier": 0.05}}}, {"hop": 3, "cell": 2, "between_sites_of": "Ta", "barrier_eV": {"r²SCAN": 1.31, "PBEsol": 1.75, "RPBE": 1.47}, "end_over_start_eV": {"r²SCAN": -1.21, "PBEsol": -0.95, "RPBE": -1.06}, "substitution_energy_eV": {"r²SCAN": 0.58, "PBEsol": 0.57, "RPBE": 0.52}, "binding_to_the_vacancy_eV": {"r²SCAN": -0.09, "PBEsol": -0.12, "RPBE": -0.08}, "activation_over_the_host's_own_atom_eV": {"r²SCAN": -0.08, "PBEsol": 0.4, "RPBE": 0.15}, "barrier_of_the_host's_own_atom_eV": {"r²SCAN": 1.49, "PBEsol": 1.47, "RPBE": 1.4}, "vacancy's_formation_energy_with_no_guest_eV": {"PBEsol": 3.8, "RPBE": 3.34}, "log10_of_the_hop's_rate_per_s": {"100 °C": {"r²SCAN": -4.9, "PBEsol": -10.8, "RPBE": -6.9, "spread": 5.9}, "400 °C": {"r²SCAN": 3.3, "PBEsol": 0.0, "RPBE": 2.2, "spread": 3.3}}, "in_r²SCAN": {"with_no_vacancy": {"distance_from_the_site_Å": 0.1, "neighbours": {"C": {"count": 5, "shortest_Å": 2.0, "mean_Å": 2.16}, "Ta": {"count": 9, "shortest_Å": 2.78, "mean_Å": 3.11}}, "charge_e": 1.42, "volume_Å³": 9.5, "moment_μB": 0.0}, "at_the_start": {"neighbours": {"C": {"count": 5, "shortest_Å": 1.97, "mean_Å": 2.16}, "Ta": {"count": 8, "shortest_Å": 2.8, "mean_Å": 3.15}}, "charge_e": 1.51, "volume_Å³": 9.8, "moment_μB": 0.0, "atoms_near": "C -1.11 -0.89 1.37; C 1.61 -1.10 0.38; C -0.52 -1.49 -1.43; C -0.32 1.52 -1.62; C -1.19 1.83 1.19; Ta -1.87 0.04 -2.08; Ta -2.86 0.57 0.58; Ta 1.09 -2.71 -0.77; Ta -1.74 -2.55 0.11; Ta -0.65 0.71 2.96; Ta 0.80 -2.16 2.21; C 1.56 1.61 2.31; C -2.31 -0.80 2.15; Ta 1.22 2.93 -1.35; Ta -1.77 3.00 -0.61"}, "at_the_top": {"neighbours": {"C": {"count": 4, "shortest_Å": 1.98, "mean_Å": 2.31}, "Ta": {"count": 5, "shortest_Å": 2.82, "mean_Å": 3.28}}, "charge_e": 1.42, "volume_Å³": 12.6, "moment_μB": 2.0, "cell's_moment_μB": 2.2, "moment's_size_in_each_method_μB": {"r²SCAN": 2.0, "PBEsol": 1.7, "RPBE": 1.9}}, "moving_most_across_the_top": "the guest", "at_the_end": {"neighbours": {"C": {"count": 5, "shortest_Å": 1.85, "mean_Å": 2.03}, "Ta": {"count": 8, "shortest_Å": 2.84, "mean_Å": 3.26}}, "charge_e": 1.54, "volume_Å³": 9.0, "moment_μB": 0.0}, "jump_Å": 2.78, "neighbours_left_behind": 9, "other_atoms_that_moved_over_1_Å": [], "band": [[0.0, 0.0], [0.0, 0.38], [0.1, 0.43], [0.7, 1.09], [1.6, 0.5], [1.7, 0.7], [1.8, 1.38], [2.3, 0.26], [2.8, -0.81], [2.8, -0.8], [2.8, -1.31]], "other_bands'_tops_eV": ["1.44"], "moved_with_spin": true, "rise_in_the_cell's_pressure_from_start_to_top_GPa": 0.79, "estimated_change_at_a_relaxed_volume_eV": {"barrier": 0.03}}}, {"hop": 4, "cell": 3, "between_sites_of": "Ta", "barrier_eV": {"r²SCAN": 0.75, "PBEsol": 1.11, "RPBE": 0.84}, "end_over_start_eV": {"r²SCAN": -0.03, "PBEsol": 0.02, "RPBE": 0.03}, "substitution_energy_eV": {"r²SCAN": 0.58, "PBEsol": 0.71, "RPBE": 0.58}, "binding_to_the_vacancy_eV": {"r²SCAN": -0.15, "PBEsol": -0.18, "RPBE": -0.15}, "activation_over_the_host's_own_atom_eV": {"r²SCAN": -0.87, "PBEsol": -0.66, "RPBE": -0.72}, "barrier_of_the_host's_own_atom_eV": {"r²SCAN": 1.77, "PBEsol": 1.96, "RPBE": 1.72}, "vacancy's_formation_energy_with_no_guest_eV": {"r²SCAN": 3.44, "PBEsol": 4.07, "RPBE": 3.24}, "log10_of_the_hop's_rate_per_s": {"100 °C": {"r²SCAN": 2.7, "PBEsol": -2.1, "RPBE": 1.5, "spread": 4.8}, "400 °C": {"r²SCAN": 7.5, "PBEsol": 4.8, "RPBE": 6.8, "spread": 2.7}}, "in_r²SCAN": {"with_no_vacancy": {"distance_from_the_site_Å": 0.0, "neighbours": {"C": {"count": 4, "shortest_Å": 2.07, "mean_Å": 2.23}, "Ta": {"count": 13, "shortest_Å": 2.98, "mean_Å": 3.28}}, "charge_e": 1.15, "volume_Å³": 11.6, "moment_μB": 0.9, "cell's_moment_μB": 0.8, "moment's_size_in_each_method_μB": {"r²SCAN": 0.9, "PBEsol": 0.0, "RPBE": 0.0}}, "at_the_start": {"neighbours": {"C": {"count": 4, "shortest_Å": 1.96, "mean_Å": 2.28}, "Ta": {"count": 12, "shortest_Å": 3.03, "mean_Å": 3.3}}, "charge_e": 1.19, "volume_Å³": 12.1, "moment_μB": 1.1, "cell's_moment_μB": 1.1, "moment's_size_in_each_method_μB": {"r²SCAN": 1.1, "PBEsol": 0.0, "RPBE": 0.6}}, "at_the_top": {"neighbours": {"C": {"count": 2, "shortest_Å": 1.94, "mean_Å": 2.03}, "Ta": {"count": 8, "shortest_Å": 2.87, "mean_Å": 3.23}}, "charge_e": 1.15, "volume_Å³": 13.7, "moment_μB": 1.6, "cell's_moment_μB": 1.8, "moment's_size_in_each_method_μB": {"r²SCAN": 1.6, "PBEsol": 1.2, "RPBE": 1.4}}, "moving_most_across_the_top": "the guest", "at_the_end": {"neighbours": {"C": {"count": 5, "shortest_Å": 2.02, "mean_Å": 2.33}, "Ta": {"count": 10, "shortest_Å": 3.06, "mean_Å": 3.29}}, "charge_e": 1.42, "volume_Å³": 10.9, "moment_μB": 1.4, "cell's_moment_μB": 1.2, "moment's_size_in_each_method_μB": {"r²SCAN": 1.4, "PBEsol": 0.0, "RPBE": 0.9}}, "jump_Å": 2.67, "neighbours_left_behind": 9, "other_atoms_that_moved_over_1_Å": [], "band": [[0.0, 0.0], [0.1, 0.03], [0.5, 0.43], [1.1, 0.82], [1.7, 0.44], [2.2, 0.17], [2.6, 0.02], [2.7, -0.08]], "moved_with_spin": true, "rise_in_the_cell's_pressure_from_start_to_top_GPa": 0.9, "estimated_change_at_a_relaxed_volume_eV": {"barrier": -0.03}}}], "run_times": ["r²SCAN relaxations and elastic bands in our DFT code, for a hop into a vacancy, 4 runs (111 atoms): 25 to 54 s each on one H200.", "searches for lower electronic states, and single points in r²SCAN, PBEsol and RPBE, in our DFT code, 6 runs (111 to 112 atoms): 33 to 118 s each on one H200.", "a search for paths on the learned potential PET-MAD-S 1.6, 4 runs (111 atoms): 737 to 935 s each on 4 vCPUs (AMD EPYC).", "r²SCAN relaxations and elastic bands in our DFT code, for a hop into a vacancy, 4 runs (111 atoms): 74 to 247 s each on one H100.", "searches for lower electronic states, and single points in r²SCAN, PBEsol and RPBE, in our DFT code, 9 runs (111 to 112 atoms): 33 to 104 s each on one H100.", "r²SCAN relaxations in our DFT code, of a guest on the host's site, 4 runs (112 atoms): 436 to 927 s each on 8 vCPUs (AMD EPYC 9755).", "r²SCAN relaxation of an element's crystal in our DFT code, 2 runs (1 atoms): 10 to 11 s each on 8 vCPUs (AMD EPYC).", "PBEsol relaxation of an element's crystal in our DFT code, 2 runs (1 atoms): 8 s each on 8 vCPUs (AMD EPYC).", "RPBE relaxation of an element's crystal in our DFT code, 2 runs (1 atoms): 8 to 9 s each on 8 vCPUs (AMD EPYC)."]}